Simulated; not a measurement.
{"formula": "K3Pr2TmTe6", "space_group": "C2/m", "property": "relaxed structure and formation energy", "method": {"name": "r²SCAN+rVV10", "program": "our DFT code"}, "notes": ["A learned potential took the relaxation's first steps, and DFT finished it. No distortion of lower symmetry was looked for, except any that an order of spins or orbitals brings, so the crystal may be unstable against one.", "The values with spin–orbit coupling rest on a further run, with no atom moved. All the others leave it out. In our tests on six compounds, our DFT code and VASP differed by 0.01 eV per atom on average in the coupling's effect on the formation energy.", "The hull is built from a list of measured and predicted phases of these elements, in the same method. Most of those were relaxed by a learned potential and then loosely by DFT, which in a few left the potential's cell as it was.", "A label such as K1 counts that element's sites, in the structure's order.", "The formation energy is relative to bcc K, double hcp Pr, hcp Tm (taken without spin, though weak 5d moments would lower that metal by about 25 meV per atom in r²SCAN with 4f frozen) and trigonal Te.", "Our list of phases has no other structure of this formula, so none was compared.", "Pr and Tm are calculated as trivalent, with their 4f electrons held in the core, so those moments and levels are left out. Their PAW files are pslibrary's, regenerated with an added f projector that was set by agreement with VASP.", "Holding 4f in the core leaves false steps in formation energy from one lanthanide to the next. The energy above the hull mostly cancels these steps. A frozen 4f shell overstates the lanthanides' contraction. In our r²SCAN tests against measured cells, insulators' volumes were typically 2% too large with Pr or Nd and 1 to 2% too small with Dy to Tm, against 0.5% too large with Y, La or Lu. Tm's empty 4f level may really lie below the conduction band, and narrow the gap.", "The gap in r²SCAN+rVV10 is typically 20 to 30% too narrow, by our tests.", "With spin–orbit coupling a gap in r²SCAN+rVV10 is usually too narrow, so it needn't be nearer the real one than the gap without.", "Its values with spin–orbit coupling are our DFT code's without it, plus the changes that VASP finds in r²SCAN, since our DFT code can't add it with our PAW files that hold 4f electrons in the core."], "values": {"formation_energy_eV_per_atom": -1.654, "energy_above_hull_meV_per_atom": 5, "band_gap_eV": 1.53, "gap_is_direct": false, "least_direct_gap_eV": 2.08, "density_g_per_cm3": 5.08, "volume_Å3_per_atom": 36.3, "magnetic_order_without_4f_moments": "none", "formation_energy_with_spin_orbit_eV_per_atom": -1.64, "band_gap_with_spin_orbit_eV": 1.24, "least_direct_gap_with_spin_orbit_eV": 1.96, "dimensions_of_bonding": 3, "is_polar": false, "nearest_neighbours_Å": {"Tm–Te": 3.07, "Pr–Te": 3.2, "K–Te": 3.46}, "neighbours": {"K1": "6 Te (4 at 3.46 and 2 at 3.56 Å) [KTe₆ octahedron, angles 79 to 101°]", "K2": "6 Te (2 at 3.46, 2 at 3.49 and 2 at 3.53 Å) [KTe₆ octahedron, angles 78 to 100°]", "Pr": "6 Te at 3.20 Å [PrTe₆ octahedron, angles 85 to 93°]", "Tm": "6 Te (4 at 3.07 and 2 at 3.08 Å) [TmTe₆ octahedron]", "Te1": "1 Tm at 3.08 Å, 2 Pr at 3.20 Å and 3 K (2 at 3.49 and 1 at 3.56 Å)", "Te2": "1 Tm at 3.07 Å, 2 Pr at 3.20 Å and 3 K (2 at 3.46 and 1 at 3.53 Å)"}, "lowest_mixture_of_other_formulas": [{"formula": "KPrTe2", "space_group": "R-3m", "share_of_atoms": 0.667, "formation_energy_eV_per_atom": -1.675, "structure_is_from": "the Materials Project"}, {"formula": "KTmTe2", "space_group": "R-3m", "share_of_atoms": 0.333, "formation_energy_eV_per_atom": -1.629, "structure_is_by_analogy": true}], "energy_above_that_mixture_meV_per_atom": 5}, "structure": {"cell": {"a": 7.876, "b": 13.644, "c": 8.523, "beta": 107.98}, "sites": [["K", "2a", 0, 0, 0], ["K", "4g", 0, 0.3293, 0], ["Pr", "4h", 0, 0.1661, 0.5], ["Tm", "2d", 0, 0.5, 0.5], ["Te", "4i", 0.2517, 0, 0.7169], ["Te", "8j", 0.2323, 0.3394, 0.7155]], "relaxed_in": "r²SCAN+rVV10", "before_relaxation": {"source": "a calculated one from the Alexandria database", "space_group": "C2/m", "cell": {"a": 7.94, "b": 13.757, "c": 8.668, "beta": 107.81}, "sites": [["K", "2a", 0, 0, 0], ["K", "4g", 0, 0.3299, 0], ["Pr", "4h", 0, 0.1661, 0.5], ["Tm", "2d", 0, 0.5, 0.5], ["Te", "4i", 0.2498, 0, 0.7131], ["Te", "8j", 0.2315, 0.3391, 0.7121]]}}, "notes_on_the_results": {"notes": ["Through its 6 Te, Pr shares edges with 3 Pr and 3 Tm. Through its 6 Te, Tm shares edges with 6 Pr. That count leaves out K.", "No moments survive from a start with parallel spins.", "The band gap is indirect, from Γ to the zone-boundary point k = (0, 1, 0). The least direct gap lies at a point near k = (0, 0.84, 0). Here k is in the reciprocal axes of the conventional cell.", "In VASP's r²SCAN, the gap with spin–orbit coupling is 1.27 eV, against 1.57 eV without it. Its band edges weren't searched for again with spin–orbit coupling, so its gap with that may be too wide."], "on_the_method": {"known_error": "On compounds with a large volume per atom in our tests, it missed measured formation enthalpies by 0.06 eV per atom and volumes by 1.7% on average. Its competing phases and elements may have used any of our builds. Put on one zero, their energies agreed within 0.13 meV per atom in nine of ten, but about one magnetic run in fifty ended in another state."}}, "run_times": {"relaxation_and_ground_state": ["The learned potential PET-OMat, first guess at the structure, which DFT may not use (12 atoms): 9 s on 4 vCPUs (AMD EPYC).", "Our DFT code, r²SCAN+rVV10 single point (12 atoms, 3×3×3 k-mesh, spin-polarised): 35 s on 4 vCPUs (Intel Xeon).", "Our DFT code, r²SCAN+rVV10 relaxation, 2 runs (12 atoms): 13 s (3×3×3 k-mesh, 6 steps) and 19 s (100 k-points, 2 steps) on 16 vCPUs (Intel Xeon).", "Our DFT code, r²SCAN+rVV10 single point with band energies, 2 runs (12 atoms, 3×3×3 k-mesh): 17 s (bands at 52 k-points) and 18 s (bands at 81 k-points) on 16 vCPUs (Intel Xeon).", "Our DFT code, r²SCAN+rVV10 single point with band energies (12 atoms, 3×3×3 k-mesh, bands at 16 k-points): 28 s on 4 vCPUs (Intel Xeon)."]}}